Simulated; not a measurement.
{"formula": "CaMgNiF6", "space_group": "P-31c", "property": "infrared spectrum", "method": {"name": "r²SCAN+U (U = 2.4 eV on Ni), from the harmonic vibrations at Γ and the Born charges, with those charges from Berry phases, and with the electronic permittivity in HSE06", "program": "dft", "known_error": "In our tests of r²SCAN on 200 measured infrared and Raman lines of 41 crystals, half of the frequencies were within 1.6% and nine in ten within 7%, soft ones worst, but no intensity was compared with a measurement; none of those tests was on a magnet."}, "notes": ["In our tests HSE06's electronic permittivity was 5% below the measured one in MnO, and 7 to 25% below PBEsol+U's in four oxides.", "By symmetry, the optical modes are 3A1g + 8Eg, seen in Raman spectra alone; 5A2u + 9Eu, seen in infrared spectra alone; and 4A1u + 5A2g, seen in neither.", "Only a few kinds of bond are examined in naming a mode's motion, so it may also stretch others.", "The lines are at their harmonic, transverse frequencies. Stability away from Γ wasn't calculated. Intensities are areas, averaged over directions and for a mole of the formula as it's written. A relative one has the largest as 100, and is null where symmetry forbids the line. Brackets give the direction of the field that is absorbed. Only the main shares of the kinetic energy are given.", "The remaining notes are on the crystal's structure and ground state.", "In our tests on five chlorides and bromides, the gap in r²SCAN with a U was up to 1.5 eV too narrow. We have tested no fluoride, whose gap may be several eV too narrow.", "r²SCAN+U can choose the wrong magnetic order, or give one to a crystal that really has none."], "caution": "The crystal's structure or ground state is in some doubt; see the notes after the results.", "values": {"infrared_active_lines": 14, "strongest_line_cm-1": 397, "its_intensity_km_per_mol": 974, "total_intensity_km_per_mol": 2225, "highest_polar_longitudinal_frequency_cm-1": 561, "lines": [{"frequency_cm-1": 99, "symmetry": "Eg", "relative_intensity": null, "raman_active": true, "kinetic_energy": "F 56%, Ni 33%"}, {"frequency_cm-1": 118, "symmetry": "A2g", "relative_intensity": null, "raman_active": false, "kinetic_energy": "F 55%, Ni 39%"}, {"frequency_cm-1": 134, "symmetry": "Eu (⊥ c)", "relative_intensity": 0, "raman_active": false, "kinetic_energy": "F 91%"}, {"frequency_cm-1": 139, "symmetry": "A2u (∥ c)", "relative_intensity": 10, "raman_active": false, "kinetic_energy": "F 72%, Ca 27%"}, {"frequency_cm-1": 166, "symmetry": "Eg", "relative_intensity": null, "raman_active": true, "kinetic_energy": "F 98%"}, {"frequency_cm-1": 178, "symmetry": "A2g", "relative_intensity": null, "raman_active": false, "kinetic_energy": "F 40%, Ni 33%, Mg 28%"}, {"frequency_cm-1": 185, "symmetry": "Eu (⊥ c)", "relative_intensity": 0, "raman_active": false, "kinetic_energy": "Ca 76%, F 17%"}, {"frequency_cm-1": 188, "symmetry": "A2u (∥ c)", "relative_intensity": 0, "raman_active": false, "kinetic_energy": "Ni 46%, F 26%, Mg 26%"}, {"frequency_cm-1": 199, "symmetry": "Eu (⊥ c)", "relative_intensity": 28, "raman_active": false, "kinetic_energy": "F 65%, Ca 34%"}, {"frequency_cm-1": 229, "symmetry": "A1u", "relative_intensity": null, "raman_active": false, "kinetic_energy": "F 98%"}, {"frequency_cm-1": 234, "symmetry": "Eg", "relative_intensity": null, "raman_active": true, "kinetic_energy": "F 81%, Ni 17%"}, {"frequency_cm-1": 235, "symmetry": "Eu (⊥ c)", "relative_intensity": 0, "raman_active": false, "kinetic_energy": "Ca 37%, F 37%, Ni 23%"}, {"frequency_cm-1": 244, "symmetry": "A1u", "relative_intensity": null, "raman_active": false, "kinetic_energy": "Ca 79%, F 21%"}, {"frequency_cm-1": 251, "symmetry": "A1g", "relative_intensity": null, "raman_active": true, "kinetic_energy": "F 100%"}, {"frequency_cm-1": 257, "symmetry": "A2g", "relative_intensity": null, "raman_active": false, "kinetic_energy": "F 78%, Mg 19%"}, {"frequency_cm-1": 297, "symmetry": "Eu (⊥ c)", "relative_intensity": 0, "raman_active": false, "kinetic_energy": "F 85%"}, {"frequency_cm-1": 304, "symmetry": "Eg", "relative_intensity": null, "raman_active": true, "kinetic_energy": "F 81%"}, {"frequency_cm-1": 313, "symmetry": "A2u (∥ c)", "relative_intensity": 10, "raman_active": false, "kinetic_energy": "Ca 54%, F 32%"}, {"frequency_cm-1": 318, "symmetry": "Eg", "relative_intensity": null, "raman_active": true, "kinetic_energy": "F 60%, Ni 23%, Mg 17%"}, {"frequency_cm-1": 330, "symmetry": "Eu (⊥ c)", "relative_intensity": 5, "raman_active": false, "kinetic_energy": "F 45%, Ni 29%"}, {"frequency_cm-1": 343, "symmetry": "Eg", "relative_intensity": null, "raman_active": true, "kinetic_energy": "F 100%"}, {"frequency_cm-1": 353, "symmetry": "Eu (⊥ c)", "relative_intensity": 6, "raman_active": false, "kinetic_energy": "F 90%"}, {"frequency_cm-1": 381, "symmetry": "A2u (∥ c)", "relative_intensity": 8, "raman_active": false, "kinetic_energy": "F 78%, Ni 19%", "motion": "stretches Ni–F"}, {"frequency_cm-1": 384, "symmetry": "A2g", "relative_intensity": null, "raman_active": false, "kinetic_energy": "F 74%", "motion": "stretches Ni–F and Mg–F"}, {"frequency_cm-1": 397, "symmetry": "Eu (⊥ c)", "relative_intensity": 100, "raman_active": false, "kinetic_energy": "F 63%, Mg 23%", "motion": "stretches Ni–F"}, {"frequency_cm-1": 398, "symmetry": "Eg", "relative_intensity": null, "raman_active": true, "kinetic_energy": "F 69%, Mg 16%", "motion": "stretches Ni–F"}, {"frequency_cm-1": 401, "symmetry": "A1g", "relative_intensity": null, "raman_active": true, "kinetic_energy": "F 100%"}, {"frequency_cm-1": 409, "symmetry": "A1u", "relative_intensity": null, "raman_active": false, "kinetic_energy": "F 99%"}, {"frequency_cm-1": 429, "symmetry": "A2u (∥ c)", "relative_intensity": 43, "raman_active": false, "kinetic_energy": "Mg 49%, F 43%", "motion": "stretches Mg–F"}, {"frequency_cm-1": 457, "symmetry": "Eu (⊥ c)", "relative_intensity": 17, "raman_active": false, "kinetic_energy": "F 58%, Mg 38%", "motion": "stretches Mg–F"}, {"frequency_cm-1": 458, "symmetry": "Eg", "relative_intensity": null, "raman_active": true, "kinetic_energy": "F 55%, Mg 42%", "motion": "stretches Mg–F"}, {"frequency_cm-1": 468, "symmetry": "A1g", "relative_intensity": null, "raman_active": true, "kinetic_energy": "F 100%"}, {"frequency_cm-1": 495, "symmetry": "A1u", "relative_intensity": null, "raman_active": false, "kinetic_energy": "F 82%, Ca 18%"}, {"frequency_cm-1": 537, "symmetry": "A2g", "relative_intensity": null, "raman_active": false, "kinetic_energy": "F 54%, Mg 34%", "motion": "stretches Mg–F"}]}, "structure": {"cell": {"a": 5.177, "c": 9.76}, "sites": [["Ca", "2b", 0, 0, 0], ["Mg", "2c", "1/3", "2/3", 0.25], ["Ni", "2d", "2/3", "1/3", 0.25], ["F", "12i", 0.0036, 0.3555, 0.139]], "relaxed_in": "r²SCAN+U (U = 2.4 eV on Ni)", "starting_structure": "a calculated one from the Alexandria database"}, "ground_state": {"method": "r²SCAN+U", "program": "dft", "energy_above_hull_meV_per_atom": 20, "magnetic_order": "ferromagnetic", "kind_of_order_is_decided_in_this_method": false}, "notes_on_the_results": {"notes": ["The Born charges, as means over directions and each element's atoms, are 2.41 for Ca, 1.99 for Mg, 1.99 for Ni and −1.06 for F. A line's dipole needn't follow from the mean Born charges, since their principal values run from −1.42 to −0.72 for F.", "The remaining notes are on the crystal's structure and ground state.", "The magnetic order is undecided, since the lowest states are too close to rank with confidence."]}, "run_times": {"this_property": ["r²SCAN+U finite-difference Γ-point phonons with their ground state (18 atoms, 48 k-points, spin-polarised): 89 s on 16 vCPUs (AMD EPYC).", "r²SCAN+U single point with Berry-phase polarisation (18 atoms, 75 k-points, spin-polarised): 13 s on 4 vCPUs (AMD EPYC).", "r²SCAN+U single point with Berry-phase polarisation, 9 runs (18 atoms, 75 k-points, spin-polarised): 17 to 25 s each on 16 vCPUs (AMD EPYC), summing to 2.9 min.", "HSE06 single point (18 atoms, 12 k-points, spin-polarised): 13 s on 16 vCPUs (AMD EPYC).", "HSE06 DFPT permittivity and Born charges with their ground state (18 atoms, 12 k-points, further k-points of its own for the field's response, spin-polarised): 2.4 min on 16 vCPUs (AMD EPYC).", "Together these used 1.9 vCPU-hours."]}}